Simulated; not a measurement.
{"formula": "Rh8Pt2Sn", "space_group": "C2/m", "property": "orbital make-up of the electronic states", "method": {"name": "r²SCAN, with Löwdin's projections of the states", "program": "our DFT code", "known_error": "In our tests on 61 crystals, our DFT code and VASP agreed within 0.05 eV on a centre and 1 point on a share nine times in ten, but another choice of orbitals often changes a share by 10 to 60% of itself, and typically moves a centre by 0.1 eV, or by 0.3 for an early metal's d and 0.7 for a metal's p."}, "notes": ["Our DFT code projects the states on free atoms' orbitals, made orthogonal by Löwdin's method, and our own script averages over energy, so counts and shares are approximate.", "A shell's centre is the mean energy of the middle 80% of its filled states, over all its element's atoms, and its marks are the means around their 10% and 90% points. Its count includes its share of the bonds, so a formally empty shell has one too.", "Energies are from the Fermi level, and states are counted down to −12 eV, or −17 for Sn 5s and Sn 5p. A shell may have gaps between its marks, so its centre is a mean and needn't be a level. Weight in a distant band can pull a mark far out, and the centre too.", "Densities of states are of both spins, and are converged to about 5%, except beside narrow peaks and in dips. Those at the Fermi level are averaged over about 0.1 eV, so beside a steep edge they take in its tail.", "The rest of the states lies in shells that aren't named, such as most elements' outer s, or in no orbital, as between the atoms. Most metals' empty p shells aren't projected on, so their neighbours' counts and shares take in part of that weight.", "These states are calculated without spin–orbit coupling, which would split Pt 5d and Sn 5p."], "structure": {"cell": {"a": 13.925, "b": 3.877, "c": 6.117, "beta": 105.19}, "sites": [["Rh", "4i", 0.0905, 0, 0.4561], ["Rh", "4i", 0.183, 0, 0.9128], ["Rh", "4i", 0.362, 0, 0.8154], ["Rh", "4i", 0.4554, 0, 0.279], ["Pt", "4i", 0.2751, 0, 0.3616], ["Sn", "2a", 0, 0, 0]], "relaxed_in": "r²SCAN", "starting_structure": "a calculated one from the Alexandria database"}, "values": {"filled_shells": {"Rh 4d": {"electrons_per_atom": 8.2, "centre_eV": -2.85, "lower_mark_eV": -5.4, "upper_mark_eV": -0.6}, "Pt 5d": {"electrons_per_atom": 8.8, "centre_eV": -3.82, "lower_mark_eV": -5.9, "upper_mark_eV": -0.9}, "Sn 5s": {"electrons_per_atom": 1.3, "centre_eV": -8.84, "lower_mark_eV": -9.9, "upper_mark_eV": -3.6}, "Sn 5p": {"electrons_per_atom": 2.6, "centre_eV": -4.53, "lower_mark_eV": -6.3, "upper_mark_eV": -1.7}}, "states_at_the_fermi_level_per_eV_per_atom": 1.26, "mean_states_per_eV_per_atom_in_ranges_from_the_fermi_level": {"−1.5 to 0 eV": 1.28, "−0.3 to 0 eV": 1.23, "0 to 0.3 eV": 1.38, "0 to 1.5 eV": 0.79}, "shares_at_the_fermi_level_percent": {"Rh 4d": 80, "Pt 5d": 15, "Sn 5p": 1, "the rest": 4}, "states_at_the_fermi_level_per_eV_per_atom_of_its_element": {"Rh 4d": 1.39, "Pt 5d": 1.01, "Sn 5s": 0.06, "Sn 5p": 0.11}}, "ground_state": {"method": "r²SCAN", "program": "our DFT code", "energy_above_hull_meV_per_atom": 34, "magnetic_order": "none"}, "notes_on_the_results": {"notes": ["Within 1.5 eV of the Fermi level the density of states, per eV and atom and averaged over about 0.1 eV, is highest (1.47) at +0.30 eV. Within 1.5 eV of the Fermi level it is lowest (0.27) at +1.25 eV."]}, "run_times": {"this_property": ["Our DFT code, r²SCAN single point with density of states (11 atoms, 600 k-points, 3,564-point k-mesh for the density of states): 2.1 min on 16 vCPUs (Intel Xeon)."]}}